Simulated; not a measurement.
{"formula": "PbMoO4", "space_group": "I4_1/a", "property": "an insulator's optical gap, which is its quasiparticle gap less the exciton's binding", "method": {"name": "G₀W₀ with the Bethe–Salpeter equation, starting from the crystal as relaxed in r²SCAN", "program": "dft", "as_run": ["Optical gap by G₀W₀ and the Bethe–Salpeter equation, in the DFT code, from r²SCAN's states on its structure from r²SCAN. Spin–orbit coupling, phonons and the ions' screening are left out."], "by_quantity": ["optical gap: G₀W₀ and the Bethe–Salpeter equation, for the lowest exciton, which may be dark or indirect; estimated for the indirect exciton, with the direct one at 4.02 eV"], "in_general": "The lowest singlet exciton's binding energy is taken off G₀W₀'s gap from r²SCAN, which copper can make 1 eV too low. Spin–orbit coupling, phonons and the ions' screening are left out. The result missed 45 measured optical gaps above 3 eV by 0.4 eV on average, against HSE06's 0.8. It was 0.3 eV too high in d⁰ and f⁰ oxides under 5 eV, probably partly because our basis is incomplete, and averaged 0.3 too low above 5 eV. The DFT code calculates the quasiparticle levels and solves the equation. Our own scripts extrapolate both in k-points and basis, subtract the binding from the gap, and use the Wannier–Mott formula for an exciton that is too wide.", "caveats": ["No parameter was fitted to measurement, but r²SCAN is G₀W₀'s usual start here because it came nearest to measured gaps in tests, which may have included this crystal."]}, "notes": ["Optical gap by G₀W₀ and the Bethe–Salpeter equation, in the DFT code, from r²SCAN's states on its structure from r²SCAN. Spin–orbit coupling, phonons and the ions' screening are left out."], "values": {"optical_gap_by_G₀W₀_and_the_Bethe–Salpeter_equation_in_eV": "3.91 (estimated for the indirect exciton, with the direct one at 4.02 eV)", "energy_of_the_lowest_direct_exciton_by_G₀W₀_and_the_Bethe–Salpeter_equation_in_eV": 4.02, "excess_of_the_least_direct_gap_over_the_band_gap_by_G₀W₀_before_the_exciton_in_eV": 0.11, "binding_energy_of_the_exciton_that_the_optical_gap_counts_in_eV": 0.49, "band_gap_by_G₀W₀_before_the_exciton_in_eV": 4.4, "is_found_to_have_a_dark_or_weak_lowest_exciton_with_no_bright_line_within_0.4_eV_(counted_as_no_if_its_brightness_isn't_calculated)": false}, "structure": {"origin_choice": 2, "cell": {"a": 5.455, "c": 12.067}, "sites": [["Pb", "4a", 0, 0.25, 0.125], ["Mo", "4b", 0, 0.25, 0.625], ["O", "16f", 0.1385, 0.0165, 0.7063]], "relaxed_in": "r²SCAN", "starting_structure": "a measured one from the Crystallography Open Database"}, "notes_on_the_results": {"notes": ["Band gap by G₀W₀: 4.40 eV, indirect, from a point near k = (0.34, 0.4, 0) to the zone-boundary point k = (0.5, 0, 0.5). The least direct gap is 4.51 eV, at a point near k = (0.47, 0.01, 0). Here k is in the reciprocal axes of the conventional cell.", "On r²SCAN's bands, all moved by one shift, the equation binds the lowest singlet exciton by 0.55 eV below the least direct gap, with an electronic permittivity of 4.54 in the random-phase approximation, after numerical corrections to the 0.47 and 0.50 eV that meshes of 125 and 216 k-points give. On G₀W₀'s own levels, by a run on a coarse mesh, that becomes 0.49 eV.", "The lowest singlet (2 states alike) is bright.", "Optical gap: 3.91 eV, with a numerical error of about 0.08 eV. That is an estimate of the indirect exciton's energy. Only the direct exciton is calculated, which lies at 4.02 eV, and the indirect one is taken to be bound as strongly. A compact exciton gains less from an indirect gap, so the real edge may lie somewhat higher. Light makes an indirect exciton only with a phonon, so absorption begins weakly.", "Spin–orbit coupling narrows r²SCAN's gap by 0.14 eV, which isn't included."], "on_the_method": {"caveats": ["Optical gap: 3.91 eV, with a numerical error of about 0.08 eV. That is an estimate of the indirect exciton's energy."], "uncertainty_of_the_calculation": {"optical gap": "0.08 eV"}}}, "run_times": {"this_calculation": ["G₀W₀@r²SCAN quasiparticle energies with their ground state, 4 runs (12 atoms): from 27 s (4 k-points, 460 bands, 100 eV screening cutoff) to 2.6 min (3×3×3 k-mesh, 460 bands, 100 eV screening cutoff) on 4 vCPUs (Intel Xeon), summing to 6.7 min.", "G₀W₀@r²SCAN quasiparticle energies with their ground state, 2 runs (12 atoms): 5.0 min (4×4×4 k-mesh, 460 bands, 100 eV screening cutoff) and 7.3 min (4 k-points, 1,769 bands, 260 eV screening cutoff) on 16 vCPUs (Intel Xeon).", "r²SCAN single point with band energies, 5 runs (12 atoms): from 5 s (75 k-points, bands at 12 k-points) to 12 s (75 k-points, bands at 4 k-points) on 4 vCPUs (Intel Xeon), summing to 40 s.", "r²SCAN DFPT permittivity and Born charges with their ground state (12 atoms, 75 k-points, 144-point k-mesh for the field's response in a reduced basis, 672-point k-mesh for the sum of the electric susceptibility): 4.0 min on 16 vCPUs (Intel Xeon).", "BSE@r²SCAN singlet and triplet excitons with their ground state and RPA screening, 5 runs (12 atoms): from 15 s (32 k-points, 9 valence and 6 conduction bands, 144 empty bands in the screening, 50 eV screening cutoff) to 5.6 min (6×6×6 k-mesh, 9 valence and 6 conduction bands, 144 empty bands in the screening, 50 eV screening cutoff) on 16 vCPUs, summing to 8.6 min.", "BSE@G₀W₀@r²SCAN singlet exciton with its quasiparticle energies and ground state (12 atoms, 5×5×5 k-mesh, 9 valence and 6 conduction bands, 408 empty bands in the screening, 100 eV screening cutoff): 29 min on 16 vCPUs (AMD EPYC).", "r²SCAN+SOC single point with band energies (12 atoms, 75 k-points, with a search for the band edges over many further k-points): 3.7 min on 16 vCPUs (Intel Xeon).", "Together these used 16 vCPU-hours."]}}